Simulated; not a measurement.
{"formula": "BiAlO3", "space_group": "I4/mcm", "property": "elastic stiffness", "method": {"name": "r²SCAN, from the stresses under small strains with the atoms relaxed, at 0 K", "program": "dft", "known_error": "In our tests of r²SCAN on semiconductors and insulators without moments, the bulk modulus was typically 6% from the measured one (167 crystals), and the shear modulus 4%, mostly too high (57)."}, "notes": ["The values leave out spin–orbit coupling.", "The remaining notes are on the crystal's structure and ground state.", "With spin–orbit coupling a gap in r²SCAN is usually too narrow, so it needn't be nearer the real one than the gap without."], "caution": "Some of these results are doubtful; see the notes after them.", "structure": {"cell": {"a": 5.301, "c": 7.617}, "sites": [["Bi", "4b", 0, 0.5, 0.25], ["Al", "4c", 0, 0, 0], ["O", "4a", 0, 0, 0.25], ["O", "8h", 0.2045, 0.7045, 0]], "relaxed_in": "r²SCAN", "starting_structure": "a calculated one from the Open Quantum Materials Database"}, "values": {"bulk_modulus_GPa": null, "shear_modulus_GPa": null, "young_modulus_GPa": null, "poisson_ratio": null, "elastically_stable": null, "elastic_constants_GPa": null, "density_g_per_cm3": 8.81}, "measured": ["Measured on BiAlO3 (perovskite, R3c): density 8.201 g/cm³ (from unit-cell volume)."], "ground_state": {"method": "r²SCAN", "program": "dft", "energy_above_hull_meV_per_atom": 93, "magnetic_order": "none"}, "notes_on_the_results": {"notes": ["A strain of about 1% moves atoms by up to 0.27 Å, and that cell ends about 10 meV per atom below the relaxed crystal. So the crystal is unstable, or only a small barrier keeps it from a lower structure, and there are no reliable elastic constants. Atoms of the site O1, counting that element's sites in the structure's order, move furthest, one of them roughly along b, under the strain ε₂ = +1%, ε₅ = −1.5% (x along a and y in the plane of a and b).", "A linear fit to the stresses all the same gives, in GPa, C₁₁ = 362, C₁₂ = 91.6, C₁₃ = 153, C₃₃ = 342, C₄₄ = 27.1, C₆₆ = 90.8 (atoms relaxed under strains of about 1%, x along a and y in the plane of a and b). Hill's mean of those gives a bulk modulus of 206 GPa and a shear modulus of 61.0 GPa. These numbers may be far off, and don't count as results.", "That fit includes the lower structure's stress, so its numbers aren't this crystal's.", "The remaining notes are on the crystal's structure and ground state.", "Another structure of this formula, one built by analogy with a form of BiGaO₃, in space group Pcca, lies 46 meV per atom below the crystal.", "Another structure of this formula, a measured one (COD 4002369) in space group R3c, lies 39 meV per atom below the crystal.", "Without spin–orbit coupling, a wide gap in r²SCAN of an oxide of Bi is typically within about 10% of the measured edge of absorption."]}, "run_times": {"this_property": ["r²SCAN relaxation in a fixed cell for the elastic constants, 3 runs (10 atoms, 200 k-points): from 8 s (4 steps) to 16 s (7 steps) on 16 vCPUs, summing to 39 s.", "r²SCAN relaxation in a fixed cell for the elastic constants (10 atoms, 200 k-points, 4 steps): 34 s on 4 vCPUs (Intel Xeon).", "Together these used 13 vCPU-minutes."]}}